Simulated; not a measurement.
{"formula": "CsSr(N3)3", "space_group": "C2/c", "property": "band gap", "method": {"name": "HSE06, without phonons or spin–orbit coupling, but for the values that name the coupling", "program": "dft"}, "notes": ["Coordinates of k are in the reciprocal axes of the conventional cell.", "The remaining notes are on the crystal's structure and ground state.", "r²SCAN makes azides too stable beside N₂. So an azide can seem stable though the real one would release energy by giving off N₂."], "structure": {"cell": {"a": 9.162, "b": 10.19, "c": 9.04, "beta": 120.03}, "sites": [["Cs", "4e", 0, 0.2971, 0.25], ["Sr", "4e", 0, 0.7393, 0.25], ["N", "4a", 0, 0, 0], ["N", "8f", 0.0603, 0.1039, 0.5486], ["N", "8f", 0.1742, 0.4149, 0.6516], ["N", "8f", 0.1964, 0.4854, 0.102], ["N", "8f", 0.2181, 0.3842, 0.053]], "relaxed_in": "r²SCAN", "starting_structure": "a measured one from the Crystallography Open Database"}, "values": {"band_gap_eV": 5.1, "gap_type": "indirect", "valence_top_at": "zone-boundary point k = (0, 1, 0)", "conduction_bottom_at": "Γ", "least_direct_gap_eV": 5.19, "least_direct_gap_at": "Γ", "band_gap_with_spin_orbit_eV": 5.1}, "ground_state": {"method": "r²SCAN", "program": "dft", "energy_above_hull_meV_per_atom": 36, "band_gap_eV": 4.24, "magnetic_order": "none"}, "notes_on_the_results": {"notes": ["Spin–orbit coupling doesn't change the gap in r²SCAN on this structure, and so is taken not to change HSE06's."], "on_the_method": {"known_error": "In our tests on crystals other than halides to which it gave 4 to 6 eV, HSE06 missed 14 measured band gaps by 0.4 eV on average, nearly always too narrow, and 28 edges of absorption by as much, either way."}}, "run_times": {"this_property": ["HSE06 single point with band energies (22 atoms, 18 k-points, bands at 5 k-points): 24 s on 16 vCPUs (AMD EPYC).", "r²SCAN+SOC single point with band energies (22 atoms, 32 k-points, with a search for the band edges over many further k-points): 27 s on 16 vCPUs (AMD EPYC).", "Together these used 14 vCPU-minutes.", "Of these, the runs added for a study of the band edges with spin–orbit coupling (methods run: r²SCAN+SOC) used 7.2 vCPU-minutes.", "A calculation may also rest on runs that weren't added for it."]}}